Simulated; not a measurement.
{"what": "Modifying a surface, as before an etch: added HCl, on a rearranged form of amorphous InGaZnO₄ with OH", "coverage": "1 HCl molecule in the cell, which is 0.9 per nm²", "series": "The coverage changes, through 1, 2, 4, 6 and 8 in the cell.", "method": "Plane-wave PAW DFT in our DFT code, with a smooth cutoff centred on 570 eV, a Γ-centred 2×2 mesh, a dipole correction, and Gaussian smearing of 0.02 eV, extrapolated to zero. Slabs and gases were relaxed in r²SCAN+rVV10. RPBE, rev-vdW-DF2 and HSE06 are single points on the r²SCAN+rVV10 structures and lattice, and of those only rev-vdW-DF2 has dispersion. The cell keeps the untreated lattice, so a modified layer can be strained. Energies have no zero-point, thermal or spin–orbit terms, and none is a barrier. Each slab's energy had a search for lower electronic states, spin-polarised ones included (a lighter one in HSE06). Each gas is the lowest of a few shapes, in each functional's own lowest spin, which needn't be the measured ground state.", "starting_surface": "Ga₁₂In₁₂Zn₁₂H₁₄O₅₅, over 116.4 Å². The slab was cut from a glass that the learned potential PET-MAD-S 1.6 quenched from the melt, and that r²SCAN+rVV10 relaxed to zero stress. Its lower part is held, and carries three split water molecules. That potential placed the water, and annealed the slab, and r²SCAN+rVV10 then chose among several forms. This is one patch of 1.2 nm² of one glass, whose sites differ from each other and from other patches'. All that, and any count in its name, describes the surface as it was first made. A further search with nothing added, on learned potentials and then in DFT, found a rearranged form, which is the start here. Its energy against the first, in eV a cell, is -0.44 in r²SCAN+rVV10, -0.20 in RPBE and -0.43 in rev-vdW-DF2. Back bonds broken: 3 Ga–O, 2 In–O and 1 Zn–O. New ones: 2 In–O, 1 Ga–O and 1 Zn–O. A real surface needn't have this form.", "search": "Basin hopping with short anneals, on the learned potentials PET-MAD-XS and PET-MAD-S (1.6), which have no spin, tried 3,932 structures, with the added atoms on the surface, in its bonds and beneath it. The lowest from a search that began on the surface as it was first made was a start and a candidate too. The lowest structures with other added elements were also tried here, first on a learned potential. The surface's own atoms could move, but none was added or lost. A structure didn't count if a molecule had come off (but for a hydride that hydrogen bonds hold), if two like added atoms had bonded, if one lay among the held atoms, or if it stood over 6 Å above the starting top. DFT calculated 17 of them and relaxed 14, with PET-MAD-S choosing the optimiser's steps. The lowest in this cell needn't be the real surface's form, nor one that it can reach.", "known_errors": "This surface's values haven't been checked against measurements. On elemental metals, r²SCAN+rVV10 overbound 14 measured adatoms by a mean 12% of their bonds (0.41 eV), and RPBE erred by 5%. Against nine measured enthalpies of reactions among main-group gases, the bare electronic energies were off by a mean 2% (0.16 eV) in r²SCAN+rVV10, 8% in RPBE, 5% in rev-vdW-DF2 and 2% in HSE06. Against four of tungsten's fluorides, which also lack spin–orbit coupling, r²SCAN+rVV10 overbound by a mean 7% (0.9 eV). Removal energies haven't been checked against measurements, and aren't etch rates. They can jump by several eV between coverages, with how well the hole heals. Of about 1,600 whose remaining atoms another calculation also reached, a fifth were over 10% lower with the rest in its lowest known form. RPBE's removal energies can be far below the others'. In one test each on Si, TiN and HfO₂, relaxing the slabs in RPBE at its own volume raised them by 1, 5 and 19% (up to 0.65 eV), which closed under a fifth of that difference. A second search, twice as hard and from another seed, ended over 0.05 eV a cell above or below the first in 3 of 78 plain overlayers, and in 33 of 76 rebuilt layers. Those 33 differed by a median 3% of the mean reaction energy (0.04 eV), and four by over 10%. On the same structures and one k-point, VASP differed from our DFT code by a mean 0.7% in both 173 reaction energies (0.01 eV) and 100 removal energies (0.03 eV). Lower structures can still have been missed. A rebuilt layer's shift of levels depends on the structure that its search ended in, which all the methods share. In 76 such layers a second search moved it by a mean 22% (0.24 eV) in r²SCAN+rVV10, and by up to 2 eV, with a change of sign. It moved 78 plain overlayers' shifts by a mean 4%, and seven of those by 0.05 to 0.5 eV.", "lowest_structure_in_r²SCAN+rVV10": "Back bonds broken in the cell: 3 (2 of them to the starting surface's bridging OH, NHₓ or F). Added atoms that lie beneath a neighbour, other than H on N, O or a halogen: 0. Still whole: 0 of the 1 HCl. New bonds among the surface's own atoms: 1 Zn–O. Formed, and still on the surface: 1 H₂O (1 bonded to an atom of the surface).", "reaction_energies_eV (negative is downhill)": [{"reaction": "HCl(g) → HCl(surface, split or whole)", "mean_from_the_starting_surface": {"r²SCAN+rVV10": -2.04, "RPBE": -1.35, "rev-vdW-DF2": -1.92, "HSE06": -1.75}, "methods_on_its_sign": "they agree"}], "taking_off_an_atom": {"about": "The energy to take one atom of the surface into the gas, alone or with ligands from within 5 Å. PET-MAD-S ranked up to 12 unlike atoms that have enough within that reach, mostly with only their own and the nearest others, and DFT relaxed what the easiest of those left behind. That had no further search, so each value is an upper bound on its reaction's energy in this cell. A lone atom was taken from a modified site. Bonds and moves are net changes, since a like atom can drop into the hole. Only these products were tried.", "from_this_surface": [{"leaves_as": "H₂O(g)", "its_unpaired_electrons_in_r²SCAN+rVV10": 0, "energy_eV": {"r²SCAN+rVV10": 1.15, "RPBE": 0.39, "rev-vdW-DF2": 0.99, "HSE06": 0.79}, "methods_on_the_sign": "they agree", "bonds_cut": {"Zn–O": 1}, "net_bonds_gained_by_the_rest": {"Zn–O": 1}, "its_ligands": "It had 2 of its 2 ligands already.", "atoms_tried": 12, "largest_move_of_the_rest_Å": 0.76}]}, "the_modified_layer": {"about": "All in r²SCAN+rVV10, as means over each group. For the surface's own atoms, two numbers are the values before and after the modification. Bonds are judged by distance. A back bond joins two of the starting surface's atoms, other than H and terminal groups, and counts as broken once it's 25% longer or another atom has gone into it. ICOHP (more negative for a stronger covalent bond, and not a bond energy) and the bond order ICOBI come from our DFT code's own, still provisional projection, and compare only between bonds of the same elements. Bader's charges are left out where their basins are in doubt. Löwdin's depend on the projection, and show only trends.", "added_atoms": [{"atoms": "1 Cl, bonded to 1 In", "height_over_those_Å": 1.89, "Bader_charge_e": -0.66, "Löwdin_charge_e": -0.41, "Cl–In": {"length_Å": 2.407, "ICOHP_eV": -5.36, "ICOBI": 0.72}}, {"atoms": "1 H, bonded to 1 O", "height_over_those_Å": 0.12, "Bader_charge_e": 0.65, "Löwdin_charge_e": 0.4, "H–O": {"length_Å": 0.995, "ICOHP_eV": -9.15, "ICOBI": 0.71}}], "lowest_and_highest_added_atom_over_the_starting_top_Å": [-1.95, -0.19], "mean_distance_to_the_nearest_like_added_atom_Å": {"Cl": 10.76, "H": 10.76}, "the_surface's_atoms": [{"atoms": "1 In, bonded to 1 Cl of the added atoms", "rise_Å": 0.12, "Bader_charge_e": [1.98, 1.92], "change_of_Löwdin_charge_e": -0.13, "back_bonds_an_atom": {"before": 6.0, "kept": 5.0, "broken": 1.0}, "kept_back_bonds": {"to": "O", "length_Å": [2.209, 2.22], "ICOHP_eV": [-3.2, -3.12], "ICOBI": [0.38, 0.373]}}, {"atoms": "1 O, bonded to 1 H of the added atoms", "rise_Å": 0.17, "Bader_charge_e": [-1.24, -1.25], "change_of_Löwdin_charge_e": 0.21, "back_bonds_an_atom": {"before": 2.0, "kept": 1.0, "broken": 1.0}, "kept_back_bonds": {"to": "Zn", "length_Å": [1.937, 2.052], "ICOHP_eV": [-2.15, -1.47], "ICOBI": [0.275, 0.168]}}], "broken_back_bonds_in_the_cell": 3}, "levels_eV": {"about": "The edges are the highest filled and lowest empty levels on the mesh, from the vacuum over the top face. The whole slab's are often states of its untreated back, so the upper half's take only levels with a third or more of their weight above about the starting slab's middle, and can jump by 1 eV or more as a level crosses that share. They are a thin slab's, which may be surface states, and aren't the bulk's ionisation energy or electron affinity.", "edges": {"r²SCAN+rVV10": {"before": {"whole_slab": [-6.23, -4.21], "upper_half": [-6.33, -4.21]}, "after": {"whole_slab": [-6.74, -4.66], "upper_half": [-6.74, -4.66]}}, "HSE06": {"before": {"whole_slab": [-6.98, -3.91], "upper_half": [-7.24, -3.91]}, "after": {"whole_slab": [-7.61, -4.37], "upper_half": [-7.61, -4.37]}}}, "rise_of_the_vacuum_level_over_the_held_atoms'_potential": {"r²SCAN+rVV10": 0.47, "RPBE": 0.46, "rev-vdW-DF2": 0.44, "HSE06": 0.48}}, "other_structures": {"others_that_r²SCAN+rVV10_relaxed_to_within_0.01_to_0.2_eV_a_cell": 4, "some_with_other_sites_or_bonds (which needn't be the next lowest)": [{"r²SCAN+rVV10_energy_above_this_one_eV_a_cell": 0.2, "added_atoms": "1 Cl bonded to 1 Ga; 1 H bonded to 1 O. Broken bonds of the surface's own: 0. New ones: 2."}]}, "structure": {"about": "Relaxed in r²SCAN+rVV10, in Cartesian Å, and without its 59 deepest atoms.", "cell": [[10.829, 0.0, 0.0], [0.318, 10.751, 0.0], [0.0, 0.0, 32.0]], "added": ["Cl 2.46 1.18 13.77", "H 5.66 6.05 12.00"], "others": ["H 11.09 10.37 13.81", "H 0.59 4.27 13.81", "O 10.27 10.13 13.35", "H 4.15 3.57 13.06", "H 5.67 0.13 13.02", "O 0.49 3.93 12.91", "O 10.22 6.52 12.78", "H 9.69 3.04 12.76", "O 5.78 10.10 12.51", "O 7.12 5.19 12.43", "Zn 10.23 8.44 12.42", "O 8.90 2.58 12.40", "H 3.85 9.67 12.25", "O 3.74 3.83 12.22", "Ga 8.45 6.38 12.19", "H 4.13 5.77 12.09", "Zn 9.45 0.70 12.03", "O 8.27 8.17 11.99", "O 4.76 6.48 11.89", "In 1.92 2.57 11.87", "O 3.20 9.14 11.74", "Ga 0.17 5.26 11.54", "Ga 7.11 9.48 11.45", "Ga 7.84 3.80 11.44", "O 0.43 1.14 11.21", "Zn 1.76 10.14 10.97", "O 7.99 0.06 10.88", "O 6.41 2.76 10.86", "O 1.45 6.45 10.84", "O 9.21 5.15 10.81", "O 11.05 8.91 10.70", "H 1.11 7.37 10.69", "Ga 4.65 3.24 10.65", "Zn 4.26 8.00 10.61", "O 1.06 3.92 10.40", "O 3.44 1.88 10.34", "O 6.15 8.49 10.20", "In 10.69 2.14 9.46", "O 4.26 4.53 9.45", "O 8.80 3.04 9.41", "In 7.34 1.41 9.41", "In 2.36 5.43 9.22", "O 7.15 5.68 9.20", "O 2.38 10.41 9.15", "Ga 10.29 9.28 9.09", "Ga 7.12 7.51 9.03"]}, "run_times": ["r²SCAN+rVV10 relaxation of the starting surface in our DFT code, with other functionals' single points, 2 runs (105 atoms): 732 to 1,729 s each on 16 vCPUs (AMD EPYC, Intel Xeon).", "r²SCAN+rVV10 relaxations of a gas in our DFT code, with other functionals' single points, 2 runs (2 to 3 atoms): 291 to 800 s each on 8 vCPUs (AMD EPYC).", "relaxations with the treatment undone, on the learned potential PET-MAD-S (1.6): 68 s on 16 vCPUs (Intel Xeon 6975P-C).", "HSE06 single points in our DFT code, from r²SCAN+rVV10's states, 2 runs (104 to 105 atoms): 1,409 to 2,593 s each on 32 vCPUs (AMD EPYC 9755).", "basin hopping on the learned potentials PET-MAD-XS and PET-MAD-S (1.6), 2 runs (107 atoms): 1,024 to 1,979 s each on 16 vCPUs (AMD EPYC, Intel Xeon).", "r²SCAN+rVV10 relaxations of a coverage's candidates in our DFT code, with other functionals' single points (107 atoms): 6,256 s on 16 vCPUs (AMD EPYC 9755).", "relaxations with a learned potential, and not DFT (107 atoms): 2 s on one shared H100.", "r²SCAN+rVV10 relaxations of the surfaces that products leave behind, in our DFT code, with other functionals' single points (104 atoms): 799 s on 16 vCPUs (AMD EPYC)."]}